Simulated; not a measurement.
{"formula": "Ag5AsS5", "space_group": "C2/m", "property": "electric field gradients and quadrupole couplings", "method": {"name": "r²SCAN", "program": "dft", "known_error": "In our tests on 74 crystals, 83 quadrupole couplings of various elements lay typically 10% from the measured ones, and within 25% four times in five, though small ones can be far off."}, "notes": ["The gradients are for atoms at rest. Vzz is the tensor's principal value of largest size. A coupling is the size of eQVzz/h, for the isotope's tabulated quadrupole moment Q (Stone, IAEA, INDC(NDS)-0833, 2021). A site's number counts its element's sites in the structure's order."], "values": {"sites": {"Ag1": {"Vzz_1e21_V_per_m2": 13.3, "asymmetry": 0.78}, "Ag2": {"Vzz_1e21_V_per_m2": 7.72, "asymmetry": 0.48}, "Ag3": {"Vzz_1e21_V_per_m2": 9.38, "asymmetry": 0.53}, "As": {"Vzz_1e21_V_per_m2": 2.52, "asymmetry": 0.41, "Vzz_axis": "at 77° to its shortest bond (to S)", "isotope": "75As", "quadrupole_coupling_size_MHz": 18.9, "highest_NQR_line_MHz": 9.72}, "S1": {"Vzz_1e21_V_per_m2": 10.5, "asymmetry": 0.58, "isotope": "33S", "quadrupole_coupling_size_MHz": 17.6, "highest_NQR_line_MHz": 9.27}, "S2": {"Vzz_1e21_V_per_m2": -2.4, "asymmetry": 0.49, "isotope": "33S", "quadrupole_coupling_size_MHz": 4.02, "highest_NQR_line_MHz": 2.09}, "S3": {"Vzz_1e21_V_per_m2": 3.41, "asymmetry": 0.42, "isotope": "33S", "quadrupole_coupling_size_MHz": 5.72, "highest_NQR_line_MHz": 2.94}}}, "structure": {"cell": {"a": 11.963, "b": 5.081, "c": 7.331, "beta": 107.88}, "sites": [["Ag", "2a", 0, 0, 0], ["Ag", "4i", 0.3387, 0, 0.6791], ["Ag", "4i", 0.3471, 0, 0.1526], ["As", "2c", 0, 0, 0.5], ["S", "2d", 0, 0.5, 0.5], ["S", "4i", 0.1475, 0, 0.3168], ["S", "4i", 0.1649, 0, 0.8255]], "relaxed_in": "r²SCAN", "starting_structure": "a calculated one from the Alexandria database"}, "ground_state": {"method": "r²SCAN", "program": "dft", "energy_above_hull_meV_per_atom": 96, "magnetic_order": "none"}, "notes_on_the_results": {"notes": ["By Löwdin's projections, As's p orbital along the axis of Vzz holds 0.87 electrons, and the two across it 0.88 each on average. These counts move charge from anions to cations, so they compare only between sites with like neighbours, and to about 0.03 electron. In our tests an imbalance of under 0.2 electron followed the gradient poorly.", "At Ag1, Ag2, Ag3, S1, S2 and S3, a coarser mesh of k-points may change the gradient by up to a quarter, or by 0.04 × 10²¹ V/m² where it is small."]}, "run_times": {"this_property": ["r²SCAN single point with electric field gradients, 2 runs (11 atoms): 11 s (480 k-points) and 25 s (972 k-points) on 16 vCPUs (AMD EPYC).", "r²SCAN single point (11 atoms, 450 k-points): 15 s on 16 vCPUs (AMD EPYC).", "Together these used 14 vCPU-minutes."]}}